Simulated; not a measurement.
{"formula": "Sr2CuInO3S", "space_group": "P4/nmm", "property": "vacancy", "of": {"defect": "O vacancy", "charge": 0}, "method": {"name": "r²SCAN supercell, relaxed in a fixed cell", "program": "dft", "known_error": "In 25 pure metals the vacancy's energy was 0.3 eV from the measured one on average and up to 1.1 eV off, and O's in twelve oxides 0.8 eV and up to 1.9; no alloy or metallic compound was checked, and of magnetic compounds only two oxides, whose O vacancies were 0.3 and 0.9 eV too high."}, "notes": ["Only the neutral defect was calculated, though in a crystal with a gap a charged one may cost less.", "An element's sites are numbered in the order in which the structure lists them.", "The remaining notes are on the crystal's structure and ground state.", "r²SCAN puts Cu's and Ag's filled d levels too high, so such a compound's gap is typically 0.8 to 1.5 eV too narrow, and can close."], "structure": {"origin_choice": 2, "cell": {"a": 4.09, "c": 15.518}, "sites": [["Sr", "2c", 0.25, 0.25, 0.1767], ["Sr", "2c", 0.25, 0.25, 0.4132], ["Cu", "2a", 0.75, 0.25, 0], ["In", "2c", 0.25, 0.25, 0.6998], ["O", "2c", 0.25, 0.25, 0.5651], ["O", "4f", 0.75, 0.25, 0.276], ["S", "2c", 0.25, 0.25, 0.9158]], "relaxed_in": "r²SCAN", "starting_structure": "a calculated one from the Materials Cloud three-dimensional crystals database, as copied in the data set Massive Atomic Diversity"}, "values": {"formation_energy_with_its_atom_put_in_its_element_eV": null, "element_as": null, "change_of_net_moment_muB": null}, "ground_state": {"method": "r²SCAN", "program": "dft", "energy_above_hull_meV_per_atom": 68, "magnetic_order": "none"}, "notes_on_the_results": {"notes": ["Its energy isn't settled. The crystal itself has a lower form, into which the defect lets it relax. With the atom put back, the supercell of 128 atoms relaxes to 3 meV per atom under the crystal, or 0.36 eV in all. There O has moved furthest, by 0.32 Å, and to within 0.1 Å the space group is P-42_1m. In a supercell of 128 atoms that repeats every 11.6 Å, the calculation gave 4.00 eV for the vacancy on O2, against O₂ molecules. The vacancy is set against the supercell relaxed without it, which lies 0.36 eV under the undistorted crystal. A lone vacancy's energy in this crystal may be very different, so nothing here counts as a value. A learned potential (PET-OMat) finds the crystal itself ready to distort, as DFT does, so DFT started from the undistorted crystal. Other minima weren't looked for, and one may be lower."]}, "run_times": {"this_property": ["The learned potential PET-OMat, relaxations of a supercell with a vacancy (127 atoms, 2 defect positions): 79 s on 16 vCPUs (AMD EPYC).", "r²SCAN relaxation in a fixed cell, 3 runs (4 k-points): from 69 s (127 atoms, 8 steps) to 71 s (127 atoms, 9 steps) on 16 vCPUs (Intel Xeon), summing to 3.5 min.", "r²SCAN single point, 6 runs: from 25 s (127 atoms, 4 k-points, spin-polarised) to 87 s (127 atoms, 8 k-points) on 16 vCPUs, summing to 5.4 min.", "r²SCAN single point, 2 runs (16 atoms): 9 s (32 k-points) and 17 s (64 k-points) on 4 vCPUs (Intel Xeon).", "Together these used 2.8 vCPU-hours.", "Its runs, timed or not, include those on the perfect crystal, but not any shared ones behind its element's energy."]}}